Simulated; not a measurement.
{"formula": "VPtGe", "space_group": "P2_1/m", "property": "magnetic moments under pressure", "method": {"name": "r²SCAN, from cells of slightly less and more volume with the shape and atoms relaxed, at 0 K", "program": "dft", "known_error": "In our tests of r²SCAN on three strongly magnetic metals, the net moment's fall with pressure was within 12% of the measured one in two of them, but three times too small in YFe₂, and in 29 crystals whose d ln m/d ln V was 1 or more, another meta-GGA found no magnetic order in half, and typically differed by a factor of two in the rest."}, "notes": ["r²SCAN can give V, Cr or Mn moments that are too large, or that the real metal lacks, and may then make it far too soft. In one test, on ten metals in which a third or more of the atoms were of those elements and had at least 1 μB, three bulk moduli were 24 to 43% below the measured ones, and the rest within 18%.", "The values leave out spin–orbit coupling."], "caution": "The crystal's structure or ground state is in some doubt; see the notes after the results.", "structure": {"cell": {"a": 3.985, "b": 3.52, "c": 6.422, "beta": 100.19}, "sites": [["V", "2e", 0.245, 0.25, 0.4966], ["Pt", "2e", 0.8163, 0.25, 0.8329], ["Ge", "2e", 0.6682, 0.25, 0.1948]], "relaxed_in": "r²SCAN", "starting_structure": "a calculated one from the Alexandria database"}, "values": {"log_moment_slope_with_log_volume": 2.54, "hydrostatic_bulk_modulus_GPa": 167}, "ground_state": {"method": "r²SCAN", "program": "dft", "energy_above_hull_meV_per_atom": 67, "magnetic_order": "antiferromagnetic"}, "notes_on_the_results": {"notes": ["With 2% less and more volume (steps of 0.02 in ln V), and the shape and atoms relaxed, in the same magnetic order, the pressure changes by +3.52 and −3.17 GPa, which is a bulk modulus of 167 GPa. Each 1% of volume changes a by 0.30%, b by 0.47% and c by 0.22%, and the angles too.", "The integral of the spin density's size, which is 0.58 μB per atom, changes by −5.18% when squeezed and by +4.96% when stretched, so d ln m/d ln V is 2.54.", "The remaining notes are on the crystal's structure and ground state.", "The crystal lies 67 meV per atom above another structure of this formula, one built by analogy with a form of NbPtGe, in space group Pnma.", "Only some starts reach its moments, and DFT often gives such a metal moments that the real one lacks, so this one's may not be real."]}, "run_times": {"this_property": ["r²SCAN relaxation in a fixed cell, 7 runs (6 atoms, 960 k-points, spin-polarised): from 23 s (2 steps) to 96 s (3 steps) on 16 vCPUs, summing to 7.1 min."]}}